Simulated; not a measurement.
{"subject": "A step of wet etching: the Si–Cl bond of SiCl₃–Cl, attacked in water by HF₂⁻, with 3 further water molecules", "context": "The molecule can be a dissolved product of etching. The etchant is met in buffered and dilute HF. Clusters and etchants are crossed systematically, so this needn't be a workable etch, and one step's rate isn't a film's etch rate.", "cluster_smiles": "Cl[Si:1](Cl)(Cl)[Cl:2]", "etchant_smiles": "[F-:3].F", "numbered_atoms": "1 is the centre, 2 leaves it, and 3 or an atom like it attacks. Protons on N, O, S and halogens are free to move, so the names are of the starting forms.", "total_charge": -1, "method": {"search": "A learned potential (OrbMol-v2), with a correction for the solvent that we fitted to DFT, searched at random for the complexes, intermediates and saddles, with protons passing directly or by way of the other molecules. It kept only paths on which the named etchant breaks the named bond, though a water may bind the centre too, and which leave the cluster's other bonds whole. So an attack by another of the molecules, on another bond or on a capping group may be faster. Most of that search ran on a quicker network that we taught to copy the potential, which then refined the lowest. All structures are closed shells, so no path by way of radicals, or of the solid's own electrons and holes, was searched.", "structures_and_vibrations": "B3LYP-D4 in PySCF, in a C-PCM continuum of water with SMD's radii (but at least 2 Å for metals), then converged the lowest candidates, followed each saddle downhill to both its ends by relaxations in short steps, and gave the vibrations, by differences of its forces. Its basis is def2-SVP on H to F, and def2-TZVP on heavier atoms without the main groups' f functions, with diffuse functions on N, chalcogens and halogens. Every structure, vibration and energy here is from DFT or beyond. ", "energies": "Final energies are single points by PySCF, in the def2-TZVPD basis with density fitting, in SMD's continuum of water at 25 °C, with SMD18's radii for Br and I and at least 2 Å for each metal. Elements past Kr have def2's scalar-relativistic core potentials, and there is no other relativity, no spin–orbit coupling and no counterpoise correction. The second continuum is C-PCM, with 1.2 times the van der Waals radii (1.32 Å for H, and at least 2.4 Å for metals) and no surface tensions. The values in a vacuum are on the same structures. There most ions with two or more negative charges don't bind their last electrons, which only the basis holds in. CCSD(T) is a composite estimate of its basis limit in a vacuum, with ωB97M-V's solvation energy added: Hartree–Fock in quadruple zeta, MP2's correlation extrapolated from triple and quadruple zeta (both by PySCF), and Psi4's DLPNO-CCSD(T) less its local MP2 in triple zeta, with its normal cut-offs, but for a tight one on pairs and looser ones on triples. The bases are jun-cc-pV(n+d)Z for H, B to F and Al to Cl, cc-pwCVnZ for the d block, and aug-cc-pwCVnZ less its highest diffuse shell for the heavier p block, with core potentials from Cu on. The d block's outer cores and the heavier p block's d shells are correlated, and other cores are frozen. On 14 small reactions of ours, the local approximation was 0.014 eV (0.6% of their mean size) from canonical CCSD(T) on average, and at most 0.04 eV (3%), and bound every complex a little too weakly.", "charges_and_bond_orders": "Charges, Wiberg's bond orders (both in intrinsic atomic orbitals) and frontier levels are ωB97M-V's in SMD. Atoms are numbered by their lines in that point's own structure, and angles are in degrees.", "free_energies": "A free energy adds to each method's energy the zero-point and thermal terms of a rigid rotor and harmonic oscillator, with Grimme's free-rotor entropy for soft modes, at 1 mol/L. Each state is the lowest arrangement that was found for it, with no symmetry number or entropy of conformers, so values are for one bond. Changes of conformer and of hydrogen bonds, the moves of protons away from an intermediate's centre or within the reactants' and products' complexes, and a metal's uptake of water are all taken to be fast.", "barriers_and_rates": "The barrier is the largest rise in free energy along the path, from the separate reactants, their complex, or any intermediate that is reached before that rise's top. B3LYP-D4, with estimated thermal terms, judges which minima off the path are so reached. But where such a minimum seemed deep enough to raise the barrier, and its way in lay within about 30 kJ/mol of that top, ωB97M-V at 25 °C settles it for all methods. Every method's barrier is along the path that is lowest by ωB97M-V, which needn't be its own lowest. Rates are Eyring's, with no tunnelling or recrossing. The continuum is that of pure water at 25 °C at every temperature, which is a rough stand-in for a hot or concentrated bath, and its own entropy is counted in the energy. Bringing molecules together costs a gas's entropy here, so a barrier from the separate reactants probably grows too fast with temperature, by roughly 15 kJ/mol in 100 K, and these rates give no reliable activation energy."}, "known_errors": "These calculations missed their check against measurements, in every method. On 31 measured rates of molecules in water, ωB97M-V's barriers are 13 kJ/mol (17%) off on average, which is over a hundredfold in rate. It orders 49 of 53 clearly different pairs of molecules' rates rightly, but its differences are about as far off as the measured ones are large. Against 19 etch rates of Si, Ge and their compounds, each taken as one site's barrier, it's 27 kJ/mol (30%) off, and orders only 16 of 21 clear pairs rightly, so it doesn't predict selectivities. Its 22 activation energies are 30 kJ/mol (51%) too low on average. No molecule tested an oxidation, fluoride's attack on Si, or any bond of Si or Ge but Si–O, and nothing tested HfO₂, ZrO₂, a low-k film or any III–V compound but AlN. In our own tests, three new searches in place of the one, with an earlier and less thorough way of following them up, moved 102 barriers by 4 kJ/mol (6%) on average, 13 of them by over 10, and by at most 26. Converging and vibrating the structures again in a triple-zeta basis on every atom moved 21 smaller cases' barriers by 1.2 kJ/mol (1.4%) on average, and by at most 4. The forces leave out the grid's response. Adding it, on a finer grid, moved 34 structures' free energies by 0.3 kJ/mol on average (0.4% of a typical barrier), and by at most 3.", "separate_reactants": {"about": "The zero of every level is the cluster alone at 1 mol/L, and the etchant together with its waters at 1 mol/L, each in the continuum. The etchant's waters are arranged as in a further search, for forms with fewer hydrogen bonds, whose softer vibrations lower the free energy. ", "cluster": {"centre": "Si2", "centre's_charge": 1.2, "centre's_neighbours": [{"atoms": "Si2–Cl5", "group": "Cl, which leaves", "length_ang": 2.038, "bond_order": 0.9, "charge": -0.3, "hydrogen_bonds_accepted": 0}, {"atoms": "Si2–Cl1", "group": "Cl", "length_ang": 2.038, "bond_order": 0.9, "charge": -0.3, "hydrogen_bonds_accepted": 0, "angle_from_the_leaving_atom": 109}, {"atoms": "Si2–Cl3", "group": "Cl", "length_ang": 2.038, "bond_order": 0.9, "charge": -0.3, "hydrogen_bonds_accepted": 0, "angle_from_the_leaving_atom": 109}, {"atoms": "Si2–Cl4", "group": "Cl", "length_ang": 2.038, "bond_order": 0.9, "charge": -0.3, "hydrogen_bonds_accepted": 0, "angle_from_the_leaving_atom": 109}], "highest_filled_eV": -11.796, "lowest_empty_eV": 0.364}, "etchant_with_its_waters": {"molecules": "HF₂⁻ + 3 H₂O", "highest_filled_eV": -11.33, "imaginary_modes_counted_as_real_per_cm": ["52i"]}}, "mechanism": "associative: the centre takes a new group, and the bond breaks afterwards", "lowest_path_found": [{"point": "the reactants' complex", "molecules": "SiCl₄ + HF₂⁻ + 3 H₂O", "free_energy_at_25_C_kJ_per_mol": {"ωB97M-V": 43.9, "PBE0-D3(BJ)": 43.3, "r²SCAN-D4": 40.0, "LC-ωPBE-D3(BJ)": 46.0, "CCSD(T)": 48.1, "ωB97M-V in C-PCM": 41.5}, "energy_without_thermal_terms_by_ωB97M-V_kJ_per_mol": -18.4, "centre": "Si2", "centre's_charge": 1.19, "centre's_neighbours": [{"atoms": "Si2–Cl5", "group": "Cl, which leaves", "length_ang": 2.038, "bond_order": 0.89, "charge": -0.3, "hydrogen_bonds_accepted": 0}, {"atoms": "Si2–Cl1", "group": "Cl", "length_ang": 2.038, "bond_order": 0.89, "charge": -0.3, "hydrogen_bonds_accepted": 0, "angle_from_the_leaving_atom": 110}, {"atoms": "Si2–Cl3", "group": "Cl", "length_ang": 2.03, "bond_order": 0.91, "charge": -0.29, "hydrogen_bonds_accepted": 0, "angle_from_the_leaving_atom": 110}, {"atoms": "Si2–Cl4", "group": "Cl", "length_ang": 2.042, "bond_order": 0.89, "charge": -0.3, "hydrogen_bonds_accepted": 0, "angle_from_the_leaving_atom": 109}]}, {"point": "saddle 1", "what": "Between the two ends of its descents, Si2–F6 forms.", "unstable_mode_per_cm": "163i", "that_mode_mostly_changes": ["Si2–F6"], "free_energy_at_25_C_kJ_per_mol": {"ωB97M-V": 51.4, "PBE0-D3(BJ)": 58.4, "r²SCAN-D4": 51.7, "LC-ωPBE-D3(BJ)": 60.4, "CCSD(T)": 58.3, "ωB97M-V in C-PCM": 50.4}, "energy_without_thermal_terms_by_ωB97M-V_kJ_per_mol": -18.1, "centre": "Si2", "centre's_charge": 1.19, "centre's_neighbours": [{"atoms": "Si2–Cl5", "group": "Cl, which leaves", "length_ang": 2.102, "bond_order": 0.8, "charge": -0.38, "hydrogen_bonds_accepted": 0}, {"atoms": "Si2–Cl1", "group": "Cl", "length_ang": 2.052, "bond_order": 0.88, "charge": -0.3, "hydrogen_bonds_accepted": 0, "angle_from_the_leaving_atom": 101}, {"atoms": "Si2–Cl3", "group": "Cl", "length_ang": 2.052, "bond_order": 0.88, "charge": -0.3, "hydrogen_bonds_accepted": 0, "angle_from_the_leaving_atom": 101}, {"atoms": "Si2–Cl4", "group": "Cl", "length_ang": 2.051, "bond_order": 0.88, "charge": -0.3, "hydrogen_bonds_accepted": 0, "angle_from_the_leaving_atom": 101}, {"atoms": "Si2–F6", "group": "F", "length_ang": 2.402, "bond_order": 0.14, "charge": -0.61, "hydrogen_bonds_accepted": 3, "angle_from_the_leaving_atom": 180}]}, {"point": "intermediate 1", "what": "an adduct", "molecules": "SiCl₄F⁻ + HF + 3 H₂O", "free_energy_at_25_C_kJ_per_mol": {"ωB97M-V": -14.4, "PBE0-D3(BJ)": -11.3, "r²SCAN-D4": -18.1, "LC-ωPBE-D3(BJ)": -4.9, "CCSD(T)": -8.0, "ωB97M-V in C-PCM": -22.3}, "energy_without_thermal_terms_by_ωB97M-V_kJ_per_mol": -86.0, "centre": "Si2", "centre's_charge": 1.29, "centre's_neighbours": [{"atoms": "Si2–Cl5", "group": "Cl, which leaves", "length_ang": 2.114, "bond_order": 0.8, "charge": -0.38, "hydrogen_bonds_accepted": 0}, {"atoms": "Si2–Cl1", "group": "Cl", "length_ang": 2.117, "bond_order": 0.79, "charge": -0.38, "hydrogen_bonds_accepted": 0, "angle_from_the_leaving_atom": 120}, {"atoms": "Si2–Cl3", "group": "Cl", "length_ang": 2.232, "bond_order": 0.65, "charge": -0.49, "hydrogen_bonds_accepted": 0, "angle_from_the_leaving_atom": 91}, {"atoms": "Si2–Cl4", "group": "Cl", "length_ang": 2.115, "bond_order": 0.8, "charge": -0.38, "hydrogen_bonds_accepted": 0, "angle_from_the_leaving_atom": 120}, {"atoms": "Si2–F6", "group": "F", "length_ang": 1.697, "bond_order": 0.48, "charge": -0.61, "hydrogen_bonds_accepted": 1, "angle_from_the_leaving_atom": 89}]}, {"point": "saddle 2", "what": "Between the two ends of its descents, Si2–Cl5 breaks.", "unstable_mode_per_cm": "143i", "that_mode_mostly_changes": ["Si2–Cl5"], "free_energy_at_25_C_kJ_per_mol": {"ωB97M-V": -2.9, "PBE0-D3(BJ)": 1.2, "r²SCAN-D4": -4.6, "LC-ωPBE-D3(BJ)": 9.4, "CCSD(T)": 2.7, "ωB97M-V in C-PCM": -14.4}, "energy_without_thermal_terms_by_ωB97M-V_kJ_per_mol": -73.1, "centre": "Si2", "centre's_charge": 1.37, "centre's_neighbours": [{"atoms": "Si2–Cl5", "group": "Cl, which leaves", "length_ang": 2.754, "bond_order": 0.27, "charge": -0.66, "hydrogen_bonds_accepted": 2}, {"atoms": "Si2–Cl1", "group": "Cl", "length_ang": 2.059, "bond_order": 0.88, "charge": -0.32, "hydrogen_bonds_accepted": 0, "angle_from_the_leaving_atom": 83}, {"atoms": "Si2–Cl3", "group": "Cl", "length_ang": 2.058, "bond_order": 0.88, "charge": -0.32, "hydrogen_bonds_accepted": 0, "angle_from_the_leaving_atom": 83}, {"atoms": "Si2–Cl4", "group": "Cl", "length_ang": 2.059, "bond_order": 0.88, "charge": -0.32, "hydrogen_bonds_accepted": 0, "angle_from_the_leaving_atom": 83}, {"atoms": "Si2–F6", "group": "F", "length_ang": 1.635, "bond_order": 0.56, "charge": -0.61, "hydrogen_bonds_accepted": 0, "angle_from_the_leaving_atom": 180}]}, {"point": "the products' complex", "molecules": "SiCl₃F₂⁻ + Cl⁻ + H₃O⁺ + 2 H₂O", "free_energy_at_25_C_kJ_per_mol": {"ωB97M-V": -71.5, "PBE0-D3(BJ)": -66.3, "r²SCAN-D4": -80.8, "LC-ωPBE-D3(BJ)": -58.6, "CCSD(T)": -60.6, "ωB97M-V in C-PCM": -79.6}, "energy_without_thermal_terms_by_ωB97M-V_kJ_per_mol": -151.0, "centre": "Si2", "centre's_charge": 1.5, "centre's_neighbours": [{"atoms": "Si2–Cl5", "group": "Cl, which leaves", "length_ang": 6.329, "bond_order": 0, "charge": -0.81, "hydrogen_bonds_accepted": 2}, {"atoms": "Si2–Cl1", "group": "Cl", "length_ang": 2.119, "bond_order": 0.79, "charge": -0.4, "hydrogen_bonds_accepted": 0}, {"atoms": "Si2–Cl3", "group": "Cl", "length_ang": 2.117, "bond_order": 0.8, "charge": -0.4, "hydrogen_bonds_accepted": 0}, {"atoms": "Si2–Cl4", "group": "Cl", "length_ang": 2.117, "bond_order": 0.79, "charge": -0.4, "hydrogen_bonds_accepted": 0}, {"atoms": "Si2–F6", "group": "F", "length_ang": 1.706, "bond_order": 0.47, "charge": -0.6, "hydrogen_bonds_accepted": 1}, {"atoms": "Si2–F7", "group": "F", "length_ang": 1.667, "bond_order": 0.52, "charge": -0.63, "hydrogen_bonds_accepted": 0}], "imaginary_modes_counted_as_real_per_cm": ["28i"]}], "barrier": {"at_25_C_kJ_per_mol": {"ωB97M-V": 51.4, "PBE0-D3(BJ)": 58.4, "r²SCAN-D4": 51.7, "LC-ωPBE-D3(BJ)": 60.4, "CCSD(T)": 58.3, "ωB97M-V in C-PCM": 50.4}, "range_over_the_methods_kJ_per_mol": 10.0, "that_range_as_percent_of_ωB97M-V's_barrier": 19, "by_ωB97M-V_it_runs": "from the separate reactants to saddle 1", "its_parts_by_ωB97M-V_kJ_per_mol": {"energy_in_a_vacuum": -49.7, "the_continuum": 31.6, "zero_point_energy": 10.4, "thermal_enthalpy": -2.4, "minus_T_times_entropy": 61.5}, "the_same_rise_by_the_structures'_B3LYP-D4_kJ_per_mol": 62.9}, "rates": [{"celsius": 25, "barrier_by_ωB97M-V_kJ_per_mol": 51.4, "log10_of_the_rate_per_second_with_1_mol_per_L_of_etchant": {"ωB97M-V": 3.8, "PBE0-D3(BJ)": 2.6, "r²SCAN-D4": 3.7, "LC-ωPBE-D3(BJ)": 2.2, "CCSD(T)": 2.6, "ωB97M-V in C-PCM": 4.0}, "log10_of_the_dilute_rate_constant_from_the_separate_reactants_by_ωB97M-V_L_per_mol_s": 3.8}, {"celsius": 80, "barrier_by_ωB97M-V_kJ_per_mol": 62.6, "log10_of_the_rate_per_second_with_1_mol_per_L_of_etchant": {"ωB97M-V": 3.6, "PBE0-D3(BJ)": 2.6, "r²SCAN-D4": 3.6, "LC-ωPBE-D3(BJ)": 2.3, "CCSD(T)": 2.6, "ωB97M-V in C-PCM": 3.8}}], "another_path": {"mechanism": "associative: the centre takes a new group, and the bond breaks afterwards", "points": ["the reactants' complex", {"point": "saddle 3", "what": "Between the two ends of its descents, Si2–O9 forms.", "unstable_mode_per_cm": "106i", "that_mode_mostly_changes": ["Si2–O9"], "free_energy_at_25_C_kJ_per_mol": {"ωB97M-V": 60.7, "PBE0-D3(BJ)": 62.8, "r²SCAN-D4": 58.4, "LC-ωPBE-D3(BJ)": 66.6, "CCSD(T)": 69.6, "ωB97M-V in C-PCM": 52.6}, "energy_without_thermal_terms_by_ωB97M-V_kJ_per_mol": -8.6, "centre": "Si2", "centre's_charge": 1.19, "centre's_neighbours": [{"atoms": "Si2–Cl5", "group": "Cl, which leaves", "length_ang": 2.05, "bond_order": 0.88, "charge": -0.3, "hydrogen_bonds_accepted": 0}, {"atoms": "Si2–Cl1", "group": "Cl", "length_ang": 2.05, "bond_order": 0.88, "charge": -0.3, "hydrogen_bonds_accepted": 0, "angle_from_the_leaving_atom": 117}, {"atoms": "Si2–Cl3", "group": "Cl", "length_ang": 2.05, "bond_order": 0.88, "charge": -0.3, "hydrogen_bonds_accepted": 0, "angle_from_the_leaving_atom": 116}, {"atoms": "Si2–Cl4", "group": "Cl", "length_ang": 2.096, "bond_order": 0.81, "charge": -0.37, "hydrogen_bonds_accepted": 0, "angle_from_the_leaving_atom": 101}, {"atoms": "Si2–O9", "group": "OH₂", "length_ang": 2.575, "bond_order": 0.13, "charge": -0.81, "hydrogen_bonds_accepted": 0, "angle_from_the_leaving_atom": 78}]}, {"point": "intermediate 2", "what": "an adduct", "molecules": "SiH₂OCl₄ + HF₂⁻ + 2 H₂O", "free_energy_at_25_C_kJ_per_mol": {"ωB97M-V": 24.2, "PBE0-D3(BJ)": 20.9, "r²SCAN-D4": 15.4, "LC-ωPBE-D3(BJ)": 27.2, "CCSD(T)": 33.3, "ωB97M-V in C-PCM": 13.5}, "energy_without_thermal_terms_by_ωB97M-V_kJ_per_mol": -47.7, "centre": "Si2", "centre's_charge": 1.25, "centre's_neighbours": [{"atoms": "Si2–Cl5", "group": "Cl, which leaves", "length_ang": 2.106, "bond_order": 0.8, "charge": -0.37, "hydrogen_bonds_accepted": 0}, {"atoms": "Si2–Cl1", "group": "Cl", "length_ang": 2.107, "bond_order": 0.8, "charge": -0.37, "hydrogen_bonds_accepted": 0, "angle_from_the_leaving_atom": 122}, {"atoms": "Si2–Cl3", "group": "Cl", "length_ang": 2.226, "bond_order": 0.66, "charge": -0.48, "hydrogen_bonds_accepted": 0, "angle_from_the_leaving_atom": 91}, {"atoms": "Si2–Cl4", "group": "Cl", "length_ang": 2.112, "bond_order": 0.8, "charge": -0.38, "hydrogen_bonds_accepted": 0, "angle_from_the_leaving_atom": 119}, {"atoms": "Si2–O9", "group": "OH₂", "length_ang": 1.807, "bond_order": 0.48, "charge": -0.75, "hydrogen_bonds_accepted": 0, "angle_from_the_leaving_atom": 88}]}, {"point": "saddle 4", "what": "Between the two ends of its descents, H14 moves from O9 to O8.", "unstable_mode_per_cm": "537i", "that_mode_mostly_changes": ["O9–H14", "O8–H14"], "free_energy_at_25_C_kJ_per_mol": {"ωB97M-V": 25.2, "PBE0-D3(BJ)": 18.1, "r²SCAN-D4": 11.3, "LC-ωPBE-D3(BJ)": 26.6, "CCSD(T)": 36.9, "ωB97M-V in C-PCM": 16.1}, "energy_without_thermal_terms_by_ωB97M-V_kJ_per_mol": -39.5, "centre": "Si2", "centre's_charge": 1.26, "centre's_neighbours": [{"atoms": "Si2–Cl5", "group": "Cl, which leaves", "length_ang": 2.119, "bond_order": 0.79, "charge": -0.38, "hydrogen_bonds_accepted": 0}, {"atoms": "Si2–Cl1", "group": "Cl", "length_ang": 2.122, "bond_order": 0.79, "charge": -0.39, "hydrogen_bonds_accepted": 0, "angle_from_the_leaving_atom": 122}, {"atoms": "Si2–Cl3", "group": "Cl", "length_ang": 2.125, "bond_order": 0.78, "charge": -0.39, "hydrogen_bonds_accepted": 0, "angle_from_the_leaving_atom": 120}, {"atoms": "Si2–Cl4", "group": "Cl", "length_ang": 2.253, "bond_order": 0.64, "charge": -0.49, "hydrogen_bonds_accepted": 0, "angle_from_the_leaving_atom": 90}, {"atoms": "Si2–O9", "group": "OH", "length_ang": 1.749, "bond_order": 0.55, "charge": -0.81, "hydrogen_bonds_accepted": 1, "angle_from_the_leaving_atom": 89}], "other_changing_bonds": [{"atoms": "O8–H14", "length_ang": 1.183, "bond_order": 0.44}, {"atoms": "O9–H14", "length_ang": 1.232, "bond_order": 0.39}]}, {"point": "intermediate 3", "what": "an adduct", "molecules": "SiHOCl₄⁻ + 2 HF + 2 H₂O", "free_energy_at_25_C_kJ_per_mol": {"ωB97M-V": 0.4, "PBE0-D3(BJ)": 0.3, "r²SCAN-D4": -5.7, "LC-ωPBE-D3(BJ)": 9.5, "CCSD(T)": 9.2, "ωB97M-V in C-PCM": -11.1}, "energy_without_thermal_terms_by_ωB97M-V_kJ_per_mol": -74.8, "centre": "Si2", "centre's_charge": 1.3, "centre's_neighbours": [{"atoms": "Si2–Cl5", "group": "Cl, which leaves", "length_ang": 2.329, "bond_order": 0.54, "charge": -0.54, "hydrogen_bonds_accepted": 1}, {"atoms": "Si2–Cl1", "group": "Cl", "length_ang": 2.105, "bond_order": 0.81, "charge": -0.37, "hydrogen_bonds_accepted": 0, "angle_from_the_leaving_atom": 89}, {"atoms": "Si2–Cl3", "group": "Cl", "length_ang": 2.228, "bond_order": 0.64, "charge": -0.5, "hydrogen_bonds_accepted": 0, "angle_from_the_leaving_atom": 179}, {"atoms": "Si2–Cl4", "group": "Cl", "length_ang": 2.106, "bond_order": 0.8, "charge": -0.37, "hydrogen_bonds_accepted": 0, "angle_from_the_leaving_atom": 89}, {"atoms": "Si2–O8", "group": "OH", "length_ang": 1.654, "bond_order": 0.72, "charge": -0.86, "hydrogen_bonds_accepted": 1, "angle_from_the_leaving_atom": 90}]}, {"point": "saddle 5", "what": "Between the two ends of its descents, Si2–F6 forms, H11 moves from O10 to O9, H12 moves from F6 to O8, H15 moves from O8 to F7 and H17 moves from F7 to O10.", "unstable_mode_per_cm": "156i", "that_mode_mostly_changes": ["Si2–F6", "O8–H12"], "free_energy_at_25_C_kJ_per_mol": {"ωB97M-V": 29.8, "PBE0-D3(BJ)": 35.1, "r²SCAN-D4": 23.5, "LC-ωPBE-D3(BJ)": 40.6, "CCSD(T)": 46.8, "ωB97M-V in C-PCM": 15.2}, "energy_without_thermal_terms_by_ωB97M-V_kJ_per_mol": -44.5, "centre": "Si2", "centre's_charge": 1.29, "centre's_neighbours": [{"atoms": "Si2–Cl5", "group": "Cl, which leaves", "length_ang": 2.258, "bond_order": 0.62, "charge": -0.5, "hydrogen_bonds_accepted": 0}, {"atoms": "Si2–Cl1", "group": "Cl", "length_ang": 2.188, "bond_order": 0.71, "charge": -0.43, "hydrogen_bonds_accepted": 0, "angle_from_the_leaving_atom": 89}, {"atoms": "Si2–Cl3", "group": "Cl", "length_ang": 2.162, "bond_order": 0.71, "charge": -0.45, "hydrogen_bonds_accepted": 0, "angle_from_the_leaving_atom": 95}, {"atoms": "Si2–Cl4", "group": "Cl", "length_ang": 2.209, "bond_order": 0.66, "charge": -0.47, "hydrogen_bonds_accepted": 0, "angle_from_the_leaving_atom": 168}, {"atoms": "Si2–F6", "group": "FH", "length_ang": 2.258, "bond_order": 0.18, "charge": -0.53, "hydrogen_bonds_accepted": 0, "angle_from_the_leaving_atom": 84}, {"atoms": "Si2–O9", "group": "OH", "length_ang": 1.701, "bond_order": 0.64, "charge": -0.86, "hydrogen_bonds_accepted": 1, "angle_from_the_leaving_atom": 89}], "other_changing_bonds": [{"atoms": "F6–H12", "length_ang": 1.061, "bond_order": 0.49}, {"atoms": "F7–H17", "length_ang": 1.051, "bond_order": 0.5}, {"atoms": "O8–H12", "length_ang": 1.317, "bond_order": 0.32}, {"atoms": "O10–H17", "length_ang": 1.333, "bond_order": 0.32}], "other_imaginary_modes_counted_as_real_per_cm": ["48i"]}, {"point": "intermediate 4", "what": "an adduct", "molecules": "SiH₂OCl₄F⁻ + HF + 2 H₂O", "free_energy_at_25_C_kJ_per_mol": {"ωB97M-V": -27.7, "PBE0-D3(BJ)": -19.3, "r²SCAN-D4": -30.2, "LC-ωPBE-D3(BJ)": -15.4, "CCSD(T)": -15.4, "ωB97M-V in C-PCM": -42.4}, "energy_without_thermal_terms_by_ωB97M-V_kJ_per_mol": -108.0, "centre": "Si2", "centre's_charge": 1.36, "centre's_neighbours": [{"atoms": "Si2–Cl5", "group": "Cl, which leaves", "length_ang": 2.302, "bond_order": 0.56, "charge": -0.5, "hydrogen_bonds_accepted": 1}, {"atoms": "Si2–Cl1", "group": "Cl", "length_ang": 2.242, "bond_order": 0.63, "charge": -0.51, "hydrogen_bonds_accepted": 0, "angle_from_the_leaving_atom": 177}, {"atoms": "Si2–Cl3", "group": "Cl", "length_ang": 2.225, "bond_order": 0.65, "charge": -0.48, "hydrogen_bonds_accepted": 0, "angle_from_the_leaving_atom": 89}, {"atoms": "Si2–Cl4", "group": "Cl", "length_ang": 2.207, "bond_order": 0.68, "charge": -0.47, "hydrogen_bonds_accepted": 0, "angle_from_the_leaving_atom": 91}, {"atoms": "Si2–F6", "group": "F", "length_ang": 1.662, "bond_order": 0.52, "charge": -0.62, "hydrogen_bonds_accepted": 0, "angle_from_the_leaving_atom": 88}, {"atoms": "Si2–O9", "group": "OH₂", "length_ang": 1.857, "bond_order": 0.43, "charge": -0.69, "hydrogen_bonds_accepted": 0, "angle_from_the_leaving_atom": 87}]}, {"point": "saddle 6", "what": "Between the two ends of its descents, Si2–Cl5 breaks and H13 moves from O9 to O8.", "unstable_mode_per_cm": "96i", "that_mode_mostly_changes": ["Si2–Cl5"], "free_energy_at_25_C_kJ_per_mol": {"ωB97M-V": -17.9, "PBE0-D3(BJ)": -8.5, "r²SCAN-D4": -23.8, "LC-ωPBE-D3(BJ)": -2.3, "CCSD(T)": -3.6, "ωB97M-V in C-PCM": -32.4}, "energy_without_thermal_terms_by_ωB97M-V_kJ_per_mol": -101.2, "centre": "Si2", "centre's_charge": 1.41, "centre's_neighbours": [{"atoms": "Si2–Cl5", "group": "Cl, which leaves", "length_ang": 2.811, "bond_order": 0.25, "charge": -0.66, "hydrogen_bonds_accepted": 2}, {"atoms": "Si2–Cl1", "group": "Cl", "length_ang": 2.146, "bond_order": 0.73, "charge": -0.44, "hydrogen_bonds_accepted": 0, "angle_from_the_leaving_atom": 175}, {"atoms": "Si2–Cl3", "group": "Cl", "length_ang": 2.176, "bond_order": 0.72, "charge": -0.44, "hydrogen_bonds_accepted": 0, "angle_from_the_leaving_atom": 86}, {"atoms": "Si2–Cl4", "group": "Cl", "length_ang": 2.171, "bond_order": 0.71, "charge": -0.43, "hydrogen_bonds_accepted": 0, "angle_from_the_leaving_atom": 85}, {"atoms": "Si2–F7", "group": "F", "length_ang": 1.649, "bond_order": 0.54, "charge": -0.61, "hydrogen_bonds_accepted": 0, "angle_from_the_leaving_atom": 80}, {"atoms": "Si2–O9", "group": "OH₂", "length_ang": 1.82, "bond_order": 0.47, "charge": -0.69, "hydrogen_bonds_accepted": 0, "angle_from_the_leaving_atom": 81}], "other_changing_bonds": [{"atoms": "O8–H13", "length_ang": 1.534, "bond_order": 0.18}, {"atoms": "O9–H13", "length_ang": 1.03, "bond_order": 0.64}]}, "the products' complex"], "barrier_at_25_C_kJ_per_mol": {"ωB97M-V": 60.7, "PBE0-D3(BJ)": 62.8, "r²SCAN-D4": 58.4, "LC-ωPBE-D3(BJ)": 66.6, "CCSD(T)": 69.6, "ωB97M-V in C-PCM": 52.6}}, "net_reaction": {"about": "That bond's reaction with the neutral reagent, between separate molecules in the continuum with no explicit water, each at 1 mol/L but for water, which is pure. Against eight measured equilibria, ωB97M-V's net reactions are 28 kJ/mol (109%) too favourable for the four in which HF replaces a borate's OH, and 6 (47%) off on average for the rest. Against the NBS tables (Wagman et al., J. Phys. Chem. Ref. Data 11, Suppl. 2, 1982), ωB97M-V in SMD hydrates a lone HF 14 kJ/mol (43%) too weakly, and a water 4 kJ/mol (16%) too strongly, which by itself makes the side with HF too high.", "smiles": "Cl[Si](Cl)(Cl)Cl + F >> Cl + F[Si](Cl)(Cl)Cl", "free_energy_at_25_C_kJ_per_mol": {"ωB97M-V": -41.9, "PBE0-D3(BJ)": -33.9, "r²SCAN-D4": -44.8, "LC-ωPBE-D3(BJ)": -38.5, "CCSD(T)": -40.9, "ωB97M-V in C-PCM": -45.4}, "energy_without_thermal_terms_by_ωB97M-V_kJ_per_mol": -37.1}, "other_saddles_or_held_points": {"about": "These are the structures' own B3LYP-D4 energies, with no thermal terms, above the reactants' complex. None is on the paths above.", "list": [{"between": ["the products' complex", "an adduct"], "is_a_saddle": true, "energy_kJ_per_mol": -77.2, "changing_bonds_ang": ["Si–Cl 2.93"]}, {"between": ["intermediate 4", "an adduct"], "is_a_saddle": true, "energy_kJ_per_mol": -38.6, "changing_bonds_ang": ["O–H 1.12", "O–H 1.32"]}, {"between": ["intermediate 4", "intermediate 1"], "is_a_saddle": true, "energy_kJ_per_mol": -26.1, "changing_bonds_ang": ["Si–O 3.11"]}, {"between": ["intermediate 1", "an adduct"], "is_a_saddle": true, "energy_kJ_per_mol": -23.7, "changing_bonds_ang": ["Si–F 2.57", "F–H 1.04", "O–H 1.37"]}, {"between": ["intermediate 3", "an adduct"], "is_a_saddle": true, "energy_kJ_per_mol": 1.0, "changing_bonds_ang": ["Si–F 2.37", "F–H 1.23", "F–H 1.07"]}, {"between": ["the products' complex", "intermediate 3"], "is_a_saddle": true, "energy_kJ_per_mol": 17.0, "changing_bonds_ang": ["Si–Cl 2.28", "Si–F 2.28", "F–H 1.22", "F–H 1.08"]}, {"between": ["the reactants' complex", "intermediate 3"], "is_a_saddle": true, "energy_kJ_per_mol": 17.2, "changing_bonds_ang": ["Si–O 2.37"]}]}, "starts_in_the_search": 8580, "series": ["Si–Cl, with OH or Cl on the centre, in which what changes is the number of Cl groups on the centre", "SiCl₃–Cl with each etchant"], "structures_ang": {"the separate cluster": ["Cl 1.775 -0.997 0.089", "Si 0.000 0.000 0.000", "Cl -0.268 0.742 -1.878", "Cl 0.015 1.534 1.341", "Cl -1.522 -1.279 0.448"], "the reactants' complex": ["Cl -1.740 -2.983 -0.818", "Si -0.649 -2.765 0.890", "Cl 0.956 -1.573 0.536", "Cl -0.011 -4.603 1.509", "Cl -1.816 -1.943 2.345", "F 2.247 1.679 0.713", "F 2.323 0.921 -1.439", "O -0.181 1.619 1.800", "O -1.844 0.826 -0.328", "O -0.057 0.253 -2.427", "H -1.224 0.622 -1.062", "H 0.729 1.657 1.414", "H -0.374 2.529 2.069", "H -1.268 1.110 0.415", "H -0.213 0.852 -3.172", "H 0.835 0.504 -2.082", "H 2.287 1.293 -0.363"], "saddle 1": ["Cl -2.654 -0.495 1.869", "Si -1.655 -1.850 0.695", "Cl -0.152 -2.922 1.592", "Cl -1.358 -1.315 -1.262", "Cl -3.122 -3.339 0.480", "F 0.025 -0.152 0.948", "F 0.753 0.402 3.142", "O 1.407 1.482 -2.413", "O 2.225 -0.576 -0.631", "O -0.478 2.047 -0.482", "H 0.440 0.160 2.226", "H 0.934 1.142 -3.187", "H 0.697 1.746 -1.777", "H 2.032 0.089 -1.327", "H 1.457 -0.494 -0.027", "H -0.325 1.263 0.098", "H -0.226 2.812 0.057"], "intermediate 1": ["Cl 3.103 -0.016 0.630", "Si 1.987 1.779 0.517", "Cl 2.540 2.292 2.618", "Cl 2.896 3.554 -0.189", "Cl -0.066 1.773 1.022", "F 1.574 1.389 -1.082", "F -2.293 -0.110 -1.816", "O -2.728 -1.186 0.709", "O -0.153 -2.162 0.537", "O 0.011 -0.785 -1.769", "H 0.578 -0.005 -1.602", "H -2.862 -0.487 1.367", "H -2.704 -0.722 -0.153", "H 0.413 -1.780 1.226", "H -1.064 -1.834 0.738", "H -1.291 -0.377 -1.824", "H 0.060 -1.323 -0.929"], "saddle 2": ["Cl -1.506 -3.078 -0.877", "Si 0.462 -2.657 -1.315", "Cl 1.586 -1.668 0.096", "Cl 1.036 -2.541 -3.288", "Cl -0.546 -0.144 -1.815", "F 1.052 -4.155 -1.026", "F -3.498 1.594 1.362", "O 1.667 1.810 -0.640", "O -1.457 0.289 1.167", "O 0.724 1.705 1.938", "H -2.644 1.061 1.272", "H 1.017 1.217 -1.080", "H 1.522 2.679 -1.045", "H -0.673 0.792 1.519", "H -1.236 0.123 0.221", "H 1.352 1.191 2.467", "H 1.141 1.781 1.043"], "the products' complex": ["Cl -2.549 -0.102 2.058", "Si -0.584 0.360 2.703", "Cl 0.153 -0.419 4.528", "Cl 0.669 1.534 1.465", "Cl 0.792 1.603 -3.348", "F -0.020 -1.043 1.912", "F -1.137 1.725 3.483", "O 2.136 -0.648 -1.725", "O -0.024 -1.488 -0.706", "O -1.498 0.273 -1.765", "H -0.824 0.788 -2.286", "H 2.731 -0.258 -1.064", "H 1.796 0.121 -2.259", "H 0.907 -1.189 -1.070", "H -0.013 -1.367 0.276", "H -1.845 0.896 -1.106", "H -0.692 -0.786 -1.096"], "saddle 3": ["Cl -1.909 -2.814 -0.968", "Si -0.903 -2.495 0.790", "Cl 1.020 -1.808 0.611", "Cl -0.585 -4.460 1.444", "Cl -1.991 -1.724 2.347", "F 2.255 2.052 0.595", "F 2.327 1.319 -1.567", "O -0.093 1.612 1.759", "O -1.360 -0.090 -0.010", "O 0.025 0.263 -2.375", "H -0.894 0.057 -0.868", "H 0.782 1.810 1.341", "H -0.531 2.472 1.842", "H -0.936 0.542 0.618", "H -0.387 0.910 -2.967", "H 0.885 0.673 -2.106", "H 2.295 1.684 -0.486"], "intermediate 2": ["Cl 0.170 -1.705 2.987", "Si -1.220 -0.442 2.030", "Cl -2.912 -1.444 3.073", "Cl -1.987 -1.008 0.145", "Cl -1.766 1.420 2.848", "F -0.310 1.767 -2.437", "F -0.206 2.334 -0.203", "O 1.763 -1.027 -0.156", "O 0.174 0.385 1.232", "O 0.907 -0.640 -2.682", "H 0.424 0.216 -2.649", "H 1.487 -0.901 -1.105", "H 2.680 -0.715 -0.103", "H -0.015 1.227 0.649", "H 0.843 -0.202 0.698", "H 0.236 -1.300 -2.913", "H -0.269 2.034 -1.414"], "saddle 4": ["Cl -2.019 -2.583 -1.102", "Si -0.953 -2.062 0.657", "Cl 1.169 -2.160 0.614", "Cl -1.040 -4.209 1.334", "Cl -1.940 -1.474 2.438", "F 2.050 2.174 0.608", "F 2.273 1.587 -1.600", "O -0.120 1.400 1.566", "O -0.936 -0.385 0.160", "O 0.071 0.176 -2.199", "H -0.580 -0.193 -0.765", "H 0.764 1.739 1.178", "H -0.748 2.141 1.544", "H -0.532 0.522 0.891", "H -0.518 0.740 -2.723", "H 0.878 0.719 -2.036", "H 2.180 1.867 -0.563"], "intermediate 3": ["Cl 1.678 2.343 2.943", "Si 0.543 1.494 1.387", "Cl -1.366 1.958 2.438", "Cl 0.033 2.750 -0.225", "Cl 2.530 0.964 0.293", "F -1.467 -0.493 -2.250", "F 1.218 -2.286 0.039", "O 0.117 -0.105 1.379", "O -2.159 -0.838 0.036", "O 1.194 -0.948 -1.986", "H 1.206 -1.781 -0.842", "H 0.733 -0.757 0.984", "H -1.786 -0.619 -1.285", "H -2.914 -0.279 0.282", "H -1.409 -0.554 0.615", "H 0.252 -0.723 -2.164", "H 1.597 -0.127 -1.643"], "saddle 5": ["Cl 2.193 0.123 3.078", "Si 0.768 -0.800 1.698", "Cl 0.670 -2.718 2.692", "Cl 2.418 -1.318 0.323", "Cl -0.923 0.128 2.871", "F 0.905 1.240 0.742", "F -0.986 1.045 -2.794", "O -1.000 2.127 -0.368", "O -0.316 -1.095 0.422", "O -0.004 -1.042 -2.193", "H -0.065 -1.090 -1.192", "H 0.038 1.605 0.251", "H -1.236 -0.886 0.647", "H -1.821 1.852 0.074", "H -1.050 1.763 -1.289", "H 0.945 -1.058 -2.401", "H -0.536 0.124 -2.560"], "intermediate 4": ["Cl -0.364 0.959 3.096", "Si -1.114 -0.372 1.455", "Cl -3.219 0.219 1.863", "Cl -1.215 -2.121 2.797", "Cl -1.839 -1.646 -0.320", "F 0.446 -0.709 0.990", "F 1.856 0.323 -2.391", "O 1.160 2.076 -0.441", "O -1.048 1.065 0.281", "O 0.865 -1.837 -1.934", "H 0.055 -1.759 -1.375", "H 1.491 1.476 -1.148", "H -0.129 1.479 0.032", "H -1.693 1.774 0.438", "H 1.829 2.042 0.261", "H 1.479 -2.386 -1.420", "H 1.439 -0.584 -2.185"], "saddle 6": ["Cl 2.598 -2.560 -0.438", "Si 0.653 -1.672 -0.627", "Cl -0.396 -3.399 -1.434", "Cl -0.037 -2.096 1.387", "Cl -1.780 -0.297 -0.931", "F 0.615 1.131 2.241", "F 0.863 -1.066 -2.147", "O 0.345 1.913 -1.474", "O 1.186 -0.030 -0.050", "O -1.739 1.152 1.777", "H -0.411 1.148 2.088", "H -0.525 1.468 -1.583", "H 0.962 0.766 -0.664", "H 1.018 0.267 0.884", "H 0.713 1.984 -2.370", "H -2.237 0.630 2.427", "H -1.827 0.660 0.915"]}, "run_times": ["search by a learned potential (OrbMol-v2) plus a model of solvation, 2 runs (12 to 17 atoms): 333 to 1,014 s each on 16 vCPUs (AMD EPYC).", "convergence of saddles, with the descents to their ends, by B3LYP-D4 in C-PCM water, in PySCF, 13 runs (17 atoms): 194 to 838 s each on 8 vCPUs (AMD EPYC, Intel Xeon).", "relaxation of the lowest candidates by B3LYP-D4 in C-PCM water, in PySCF, 7 runs (17 atoms): 59 to 419 s each on 8 vCPUs (AMD EPYC, Intel Xeon).", "vibrations by B3LYP-D4 in C-PCM water, in PySCF, 12 runs (17 atoms): 248 to 690 s each on 16 vCPUs (AMD EPYC, Intel Xeon).", "def2-TZVPD single points in PySCF, in four functionals in SMD water, and in ωB97M-V also in C-PCM and a vacuum, 22 runs (2 to 17 atoms): 9 to 868 s each on 4 vCPUs (AMD EPYC, Intel Xeon).", "search by a learned potential (OrbMol-v2) plus a model of solvation, 4 runs (2 to 5 atoms): 9 to 18 s each on 4 vCPUs (AMD EPYC, Intel Xeon).", "relaxation of the lowest candidates by B3LYP-D4 in C-PCM water, in PySCF, 5 runs (2 to 12 atoms): 12 to 105 s each on 4 vCPUs (AMD EPYC, Intel Xeon).", "vibrations by B3LYP-D4 in C-PCM water, in PySCF, 5 runs (2 to 12 atoms): 7 to 189 s each on 4 vCPUs (AMD EPYC)."]}